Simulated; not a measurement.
{"formula": "Na4BaBr6", "space_group": "Cmcm", "property": "band gap", "method": {"name": "HSE06, without phonons or spin–orbit coupling, but for the values that name the coupling", "program": "dft"}, "notes": ["The change that spin–orbit coupling makes to the gap is from HSE06 made self-consistent with it.", "Coordinates of k are in the reciprocal axes of the conventional cell."], "values": {"band_gap_eV": 5.46, "gap_type": "indirect", "valence_top_at": "Γ", "conduction_bottom_at": "zone-boundary point k = (0, 1, 0)", "least_direct_gap_eV": 5.51, "least_direct_gap_at": "Γ", "band_gap_with_spin_orbit_eV": 5.3, "least_direct_gap_with_spin_orbit_eV": 5.34}, "structure": {"cell": {"a": 4.317, "b": 13.681, "c": 21.107}, "sites": [["Na", "8f", 0, 0.0936, 0.1233], ["Na", "8f", 0, 0.3606, 0.0383], ["Ba", "4c", 0, 0.8392, 0.25], ["Br", "4a", 0, 0, 0], ["Br", "4c", 0, 0.1675, 0.25], ["Br", "8f", 0, 0.2686, 0.5885], ["Br", "8f", 0, 0.4534, 0.1603]], "relaxed_in": "r²SCAN+rVV10", "starting_structure": "a calculated one from the Alexandria database"}, "ground_state": {"method": "r²SCAN+rVV10", "program": "dft", "energy_above_hull_meV_per_atom": 20, "band_gap_eV": 4.76, "magnetic_order": "none"}, "notes_on_the_results": {"on_the_method": {"known_error": "In our tests on ten ionic halides to which it gave 4 to 6 eV, HSE06 was 1.1 to 2.6 eV narrower than the measured band gap."}}, "run_times": {"this_property": ["HSE06 single point with band energies (22 atoms, 12 k-points, bands at 3 k-points): 25 s on 16 vCPUs (Intel Xeon).", "r²SCAN+SOC single point with band energies (22 atoms, 15 k-points, with a search for the band edges over many further k-points): 18 s on 16 vCPUs (AMD EPYC).", "HSE06+SOC single point (22 atoms, 12 k-points): 40 s on 32 vCPUs (AMD EPYC).", "r²SCAN single point (22 atoms, 24 k-points): 17 s on 4 vCPUs (AMD EPYC).", "r²SCAN single point (22 atoms, 96 k-points): 9 s on 16 vCPUs (AMD EPYC).", "r²SCAN single point with band energies, 2 runs (22 atoms, 24 k-points): 8 s (bands at 13 k-points) and 25 s (bands at 43 k-points) on 16 vCPUs.", "Together these used 45 vCPU-minutes."]}}